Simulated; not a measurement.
{"formula": "Pd2V3TeS6", "space_group": "P-62m", "property": "electric field gradients and quadrupole couplings", "method": {"name": "r²SCAN", "program": "dft", "known_error": "In our tests on 74 crystals, 83 quadrupole couplings of various elements lay typically 10% from the measured ones, and within 25% four times in five, though small ones can be far off."}, "notes": ["The gradients are for atoms at rest. Vzz is the tensor's principal value of largest size. A coupling is the size of eQVzz/h, for the isotope's tabulated quadrupole moment Q (Stone, IAEA, INDC(NDS)-0833, 2021). A site's number counts its element's sites in the structure's order.", "Spin–orbit coupling is left out, which can move the gradients at and beside Te. In our tests it moved some heavy elements' by next to nothing, and Bi's in Bi₂Se₃ by over half."], "caution": "Some of these results are doubtful; see the notes after them.", "values": {"sites": {"Pd": {"Vzz_1e21_V_per_m2": null}, "V": {"Vzz_1e21_V_per_m2": -3.83, "asymmetry": 0.16, "Vzz_axis": "along c", "isotope": "51V", "quadrupole_coupling_size_MHz": 4.82, "highest_NQR_line_MHz": 1.03}, "Te": {"Vzz_1e21_V_per_m2": 51.5, "asymmetry": 0.0}, "S1": {"Vzz_1e21_V_per_m2": 6.01, "asymmetry": 0.0, "isotope": "33S", "quadrupole_coupling_size_MHz": 10.1, "highest_NQR_line_MHz": 5.05}, "S2": {"Vzz_1e21_V_per_m2": 2.4, "asymmetry": 0.0, "isotope": "33S", "quadrupole_coupling_size_MHz": 4.03, "highest_NQR_line_MHz": 2.02}}}, "structure": {"cell": {"a": 5.454, "c": 7.773}, "sites": [["Pd", "2c", "1/3", "2/3", 0], ["V", "3g", 0.3487, 0, 0.5], ["Te", "1a", 0, 0, 0], ["S", "2e", 0, 0, 0.3303], ["S", "4h", "1/3", "2/3", 0.3061]], "relaxed_in": "r²SCAN", "starting_structure": "a calculated one, made by putting other elements into a structure from the Materials Project or the Crystallography Open Database and relaxing it with the learned potential PET-OMat"}, "ground_state": {"method": "r²SCAN", "program": "dft", "energy_above_hull_meV_per_atom": 102, "magnetic_order": "none"}, "notes_on_the_results": {"notes": ["In 10²¹ V/m², Vzz comes out as +0.05 (asymmetry 0.00) at Pd. That isn't given as a value, since it's what is left of large parts that cancel, on which our codes have disagreed.", "By Löwdin's projections, V's d orbitals hold 3.99 electrons, and dxy + dx²−y² − (dxz + dyz)/2 − dz² is −0.06, with z along the axis of Vzz. These counts move charge from anions to cations, so they compare only between sites with like neighbours, and to about 0.03 electron. A positive imbalance makes Vzz more positive, but uneven p orbitals, which aren't counted, often outweigh it.", "At Te, S1 and S2, a coarser mesh of k-points may change the gradient by up to a quarter, or by 0.04 × 10²¹ V/m² where it is small."]}, "run_times": {"this_property": ["r²SCAN single point with electric field gradients (12 atoms, 1,152 k-points): 17 s on 16 vCPUs (Intel Xeon).", "r²SCAN single point with electric field gradients (12 atoms, 567 k-points): 34 s on 4 vCPUs (Intel Xeon).", "r²SCAN single point (12 atoms, 567 k-points): 39 s on 4 vCPUs (Intel Xeon).", "Together these used 9.4 vCPU-minutes."]}}